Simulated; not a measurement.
{"formula": "InCrSe3", "space_group": "P2_1/m", "property": "band gap", "method": {"name": "HSE06, without phonons or spin–orbit coupling", "program": "dft", "known_error": "In our tests on 44 magnetic insulators of 3d metals, HSE06 missed the measured gap, mostly an edge of absorption, by 0.7 eV on average, and was usually too wide."}, "notes": ["Whether the gap is direct is judged in the zone of the magnetic cell, which is twice as large as the crystal's primitive cell and folds its bands.", "HSE06 can open a false gap in a magnetic chalcogenide, pnictide or intermetallic compound of V, Cr, Fe, Co or Ni that is really a metal, or make a real gap far too wide: in one of our tests three times the measured one.", "HSE06 with spin–orbit coupling isn't set up here for magnets.", "Spin–orbit coupling, which is left out, may change this gap.", "The remaining notes are on the crystal's structure and ground state.", "r²SCAN+rVV10 can choose the wrong magnetic order, or give one to a crystal that really has none."], "caution": "The crystal's structure or ground state is in some doubt; see the notes after the results.", "structure": {"cell": {"a": 6.71, "b": 3.798, "c": 9.084, "beta": 89.42}, "sites": [["In", "2e", 0.0905, 0.25, 0.2735], ["Cr", "2e", 0.4185, 0.25, 0.6616], ["Se", "2e", 0.1233, 0.25, 0.8373], ["Se", "2e", 0.4536, 0.25, 0.1804], ["Se", "2e", 0.7362, 0.25, 0.4994]], "relaxed_in": "r²SCAN+rVV10", "starting_structure": "a calculated one from the Alexandria database"}, "values": {"band_gap_eV": 0.98, "gap_type": "indirect", "least_direct_gap_eV": 1.56, "band_gap_with_spin_orbit_eV": null}, "ground_state": {"method": "r²SCAN+rVV10", "program": "dft", "energy_above_hull_meV_per_atom": 46, "band_gap_eV": 0.62, "magnetic_order": "antiferromagnetic"}, "notes_on_the_results": {"notes": ["The remaining notes are on the crystal's structure and ground state.", "Another structure of this formula, one built by analogy with a form of GaCrSe₃, in space group Pnma, lies 15 meV per atom below the crystal."]}, "run_times": {"this_property": ["HSE06 single point with band energies, 2 runs (20 atoms, 18 k-points, bands at 10 k-points, spin-polarised): 1.7 to 1.8 min each on 16 vCPUs (AMD EPYC).", "PBEsol+U single point, 6 runs (20 atoms, 8 k-points, spin-polarised): 11 to 14 s each on 4 vCPUs (AMD EPYC), summing to 73 s.", "PBEsol+U search for the lowest filling of the orbitals (20 atoms, 8 k-points, spin-polarised, light settings): 22 s on 4 vCPUs (AMD EPYC).", "Together these used 62 vCPU-minutes."]}}